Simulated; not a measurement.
{"material": "Ag(111) on SrF₂(110) (fluorite structure)", "family": "metal films on oxides and halides", "design": {"metal": "Ag(111)", "substrate": "SrF2(110)"}, "interface": "Ag(111) on SrF₂(110) (fluorite structure)", "metal_structure": "fcc", "model": "A clean film on a clean face, at 0 K. It is strained to a common cell with at least six of its atoms to a layer, and never to a smaller one or a multiple of that, even where the two lattices match, so it usually meets the face at many different sites. The work of adhesion is the work to part them, or twice the metal's surface energy if that is less. The contact angle follows from it by the Young–Dupré equation.", "method": "r²SCAN+rVV10 with PAW at 450 eV, in the DFT code. The learned potential PET-MAD searched for the face's reconstruction and the film's placing, and DFT relaxed the lowest that it found, with the ceramic's lower half held and the film's outer layers rigid. There is no dipole correction. Each material's crystal and surface energy, and an insulator's band edges, were calculated once beforehand, and aren't among this design's timed runs.", "check_against_measurements": {"summary": "The work of adhesion was compared with published wetting, mostly read at second hand (Harding 1970, Ogino 1973, Li 1992, Gladkikh 2015, and others). Nearly all is of liquid drops, whose works were divided by 0.78, the median ratio of the liquids' measured tensions to the calculated surface energies. On 46 pairs, changes were 0.73 J/m² off, against 0.84 for predicting none, but changes of substrate alone were no better than predicting none, and Fe, Co and Ni on silica came out about 1 J/m² too low. So the least change is supported only for a change of metal. A single contact angle, fitted to all pairs, does better, at 0.60. Pairs that reacted in the laboratory were left out, though some are allowed here, such as Ti on MgO. The angle was not scored, and the height and the barrier are unchecked. Three pairs that were found later, on Y₂O₃ and BaTiO₃, were missed by 0.4 to 0.6 J/m², and leave those figures nearly as they are. Only 16 of the listed crystals were compared, so the rest are unchecked, as are films of Sb, Bi and compounds.", "properties": {"work of adhesion": {"bar": "missed, with an error in a change of 0.73 J/m² where at most 0.45 was allowed, and 73% of signs right where 80% were needed", "least_change_taken_as_resolved": "0.8 J/m²"}}, "failed": {"a work of adhesion's change between two substrates": "an error in a change of 0.68 J/m², against a bar of 0.45 and 0.60 for predicting no change"}}, "work_of_adhesion_J_per_m2": 0.41, "work_to_part_J_per_m2": 0.41, "work_to_part_before_sides_relax_J_per_m2": 0.44, "work_to_part_by_PET_MAD_J_per_m2": 0.22, "given_back_as_sides_relax_J_per_m2": {"film": 0.02, "ceramic": 0.01}, "contact_angle_degrees": 132, "metal_surface_energy_J_per_m2": 1.24, "ceramic_surface_energy_mean_of_both_faces_J_per_m2": 0.75, "first_layer_above_highest_ceramic_atom_angstrom": 2.85, "first_layer_to_nearest_ceramic_atom": {"Ag–F": {"least_angstrom": 2.81, "mean_angstrom": 3.22, "film_atoms": 16, "film_atoms_near_the_least": 7, "near_means_within_angstrom": 0.35}, "Ag–Sr": {"least_angstrom": 3.23, "mean_angstrom": 3.64, "film_atoms": 16, "film_atoms_near_the_least": 7, "near_means_within_angstrom": 0.35}}, "in_the_top_angstrom_of_a_cell_of_the_bare_face": "2 F and 1 Sr", "area_angstrom2": 117.4, "film_principal_strains": [0.0206, -0.0], "angle_as_laid_between_film_shortest_in_plane_bond_and_face_shortest_repeat_degrees": 29.5, "k_mesh": [5, 2, 1], "electron_barrier_with_HSE06_edges_eV": 4.33, "ceramic_HSE06_gap_on_its_mesh_eV": 9.11, "barrier_range_over_the_middle_atoms_eV": 0.23, "barrier_definition": "The bulk's HSE06 conduction edge, lined up on the electrostatic potential at the slab's middle atoms, less the slab's r²SCAN+rVV10 Fermi level. The range is the span of those atoms' line-ups. That span is between single sites of a thin, relaxed slab, and isn't the mean's error. In 173 test designs the innermost atoms alone moved the mean by at most about 0.25 eV.", "bulk_HSE06_and_r2SCAN_edges_seconds_on_16_CPUs": 8, "structure_relaxed_by_PET_MAD": {"cell_angstrom": [[0.0, 5.763, 0.0], [-20.376, 0.0, 0.0], [0.0, 0.0, 29.161]], "elements": ["F", "F", "F", "F", "F", "Sr", "Sr", "Sr", "Sr", "Sr", "F", "F", "F", "F", "F", "F", "F", "F", "F", "F", "Sr", "Sr", "Sr", "Sr", "Sr", "F", "F", "F", "F", "F", "F", "F", "F", "F", "F", "Sr", "Sr", "Sr", "Sr", "Sr", "F", "F", "F", "F", "F", "F", "F", "F", "F", "F", "Sr", "Sr", "Sr", "Sr", "Sr", "F", "F", "F", "F", "F", "F", "F", "F", "F", "F", "Sr", "Sr", "Sr", "Sr", "Sr", "F", "F", "F", "F", "F", "Ag", "Ag", "Ag", "Ag", "Ag", "Ag", "Ag", "Ag", "Ag", "Ag", "Ag", "Ag", "Ag", "Ag", "Ag", "Ag", "Ag", "Ag", "Ag", "Ag", "Ag", "Ag", "Ag", "Ag", "Ag", "Ag", "Ag", "Ag", "Ag", "Ag", "Ag", "Ag", "Ag", "Ag", "Ag", "Ag", "Ag", "Ag", "Ag", "Ag", "Ag", "Ag", "Ag", "Ag", "Ag", "Ag", "Ag", "Ag", "Ag", "Ag", "Ag", "Ag", "Ag", "Ag", "Ag", "Ag", "Ag", "Ag", "Ag", "Ag", "Ag", "Ag", "Ag", "Ag"], "positions_angstrom": [[-14.263, 4.409, 5.5], [-10.188, 4.409, 5.5], [-6.113, 4.409, 5.5], [-2.037, 4.409, 5.5], [-18.338, 4.409, 5.5], [-16.302, 0.003, 5.627], [-12.226, 0.003, 5.627], [-8.151, 0.003, 5.627], [-4.076, 0.003, 5.627], [-0.001, 0.003, 5.627], [-14.263, 1.361, 5.502], [-10.187, 1.361, 5.502], [-6.112, 1.361, 5.502], [-2.037, 1.361, 5.502], [-18.338, 1.361, 5.502], [-16.302, 1.444, 7.546], [-12.226, 1.444, 7.546], [-8.151, 1.444, 7.546], [-4.076, 1.444, 7.546], [-0.001, 1.444, 7.546], [-14.266, 2.885, 7.472], [-10.191, 2.885, 7.472], [-6.116, 2.885, 7.472], [-2.04, 2.885, 7.472], [-18.342, 2.885, 7.472], [-16.302, 4.322, 7.543], [-12.226, 4.322, 7.543], [-8.151, 4.322, 7.543], [-4.076, 4.322, 7.543], [-0.001, 4.322, 7.543], [-14.264, 4.322, 9.581], [-10.188, 4.322, 9.581], [-6.113, 4.322, 9.581], [-2.038, 4.322, 9.581], [-18.339, 4.322, 9.581], [-16.301, 0.0, 9.581], [-12.226, 0.0, 9.581], [-8.151, 0.0, 9.581], [-4.075, 0.0, 9.581], [0.0, 0.0, 9.581], [-14.264, 1.441, 9.581], [-10.188, 1.441, 9.581], [-6.113, 1.441, 9.581], [-2.038, 1.441, 9.581], [-18.339, 1.441, 9.581], [-16.312, 1.419, 11.635], [-12.208, 1.461, 11.618], [-8.153, 1.468, 11.647], [-4.092, 1.455, 11.618], [-20.369, 1.414, 11.643], [-14.265, 2.875, 11.667], [-10.19, 2.909, 11.69], [-6.114, 2.904, 11.69], [-2.039, 2.867, 11.673], [-18.341, 2.848, 11.691], [-16.316, 4.294, 11.625], [-12.22, 4.328, 11.624], [-8.153, 4.35, 11.657], [-4.076, 4.32, 11.62], [-20.369, 4.292, 11.633], [-14.23, 4.356, 13.68], [-10.191, 4.448, 13.736], [-6.112, 4.434, 13.719], [-2.074, 4.331, 13.708], [-18.333, 4.28, 13.762], [-16.287, 5.716, 13.553], [-12.243, 5.788, 13.538], [-8.148, 5.816, 13.584], [-4.067, 5.774, 13.534], [-0.015, 5.71, 13.564], [-14.284, 1.366, 13.654], [-10.213, 1.46, 13.762], [-6.081, 1.446, 13.752], [-2.025, 1.346, 13.662], [-18.341, 1.29, 13.739], [-15.704, 4.965, 16.701], [-33.55, 3.51, 16.524], [-20.797, 4.985, 16.719], [-18.255, 3.582, 16.413], [-15.711, 7.858, 16.585], [-33.546, 6.394, 16.67], [-25.912, 4.884, 16.555], [-23.33, 3.533, 16.482], [-20.802, 7.875, 16.6], [-18.249, 6.466, 16.537], [-30.966, 4.873, 16.52], [-28.448, 3.444, 16.601], [-25.913, 7.769, 16.449], [-23.321, 6.418, 16.626], [-30.974, 7.758, 16.424], [-28.444, 6.333, 16.746], [-16.584, 6.406, 18.966], [-34.387, 4.927, 18.987], [-21.674, 6.415, 18.998], [-19.091, 4.959, 18.944], [-16.6, 3.5, 18.944], [-34.41, 7.833, 18.963], [-26.73, 6.377, 18.964], [-24.217, 4.946, 18.922], [-21.694, 3.512, 18.968], [-19.12, 7.859, 18.914], [-31.83, 6.36, 18.923], [-29.325, 4.901, 18.985], [-26.763, 3.481, 18.93], [-24.236, 7.853, 18.902], [-31.859, 3.463, 18.88], [-29.335, 7.814, 18.967], [-17.45, 7.822, 21.308], [-14.903, 6.381, 21.308], [-22.544, 7.822, 21.308], [-19.997, 6.381, 21.308], [-17.45, 4.94, 21.308], [-14.903, 3.5, 21.308], [-27.638, 7.822, 21.308], [-25.091, 6.381, 21.308], [-22.544, 4.94, 21.308], [-19.997, 3.5, 21.308], [-32.732, 7.822, 21.308], [-30.185, 6.381, 21.308], [-27.638, 4.94, 21.308], [-25.091, 3.5, 21.308], [-32.732, 4.94, 21.308], [-30.185, 3.5, 21.308], [-15.752, 4.94, 23.661], [-33.581, 3.5, 23.661], [-20.846, 4.94, 23.661], [-18.299, 3.5, 23.661], [-15.752, 7.822, 23.661], [-33.581, 6.381, 23.661], [-25.94, 4.94, 23.661], [-23.393, 3.5, 23.661], [-20.846, 7.822, 23.661], [-18.299, 6.381, 23.661], [-31.034, 4.94, 23.661], [-28.487, 3.5, 23.661], [-25.94, 7.822, 23.661], [-23.393, 6.381, 23.661], [-31.034, 7.822, 23.661], [-28.487, 6.381, 23.661]]}, "structure_relaxed_by_DFT": {"cell_angstrom": [[0.0, 5.763, 0.0], [-20.376, 0.0, 0.0], [0.0, 0.0, 29.161]], "elements": ["F", "F", "F", "F", "F", "Sr", "Sr", "Sr", "Sr", "Sr", "F", "F", "F", "F", "F", "F", "F", "F", "F", "F", "Sr", "Sr", "Sr", "Sr", "Sr", "F", "F", "F", "F", "F", "F", "F", "F", "F", "F", "Sr", "Sr", "Sr", "Sr", "Sr", "F", "F", "F", "F", "F", "F", "F", "F", "F", "F", "Sr", "Sr", "Sr", "Sr", "Sr", "F", "F", "F", "F", "F", "F", "F", "F", "F", "F", "Sr", "Sr", "Sr", "Sr", "Sr", "F", "F", "F", "F", "F", "Ag", "Ag", "Ag", "Ag", "Ag", "Ag", "Ag", "Ag", "Ag", "Ag", "Ag", "Ag", "Ag", "Ag", "Ag", "Ag", "Ag", "Ag", "Ag", "Ag", "Ag", "Ag", "Ag", "Ag", "Ag", "Ag", "Ag", "Ag", "Ag", "Ag", "Ag", "Ag", "Ag", "Ag", "Ag", "Ag", "Ag", "Ag", "Ag", "Ag", "Ag", "Ag", "Ag", "Ag", "Ag", "Ag", "Ag", "Ag", "Ag", "Ag", "Ag", "Ag", "Ag", "Ag", "Ag", "Ag", "Ag", "Ag", "Ag", "Ag", "Ag", "Ag", "Ag", "Ag"], "positions_angstrom": [[-14.263, 4.409, 5.5], [-10.188, 4.409, 5.5], [-6.113, 4.409, 5.5], [-2.037, 4.409, 5.5], [-18.338, 4.409, 5.5], [-16.302, 0.003, 5.627], [-12.226, 0.003, 5.627], [-8.151, 0.003, 5.627], [-4.076, 0.003, 5.627], [-0.001, 0.003, 5.627], [-14.263, 1.361, 5.502], [-10.187, 1.361, 5.502], [-6.112, 1.361, 5.502], [-2.037, 1.361, 5.502], [-18.338, 1.361, 5.502], [-16.302, 1.444, 7.546], [-12.226, 1.444, 7.546], [-8.151, 1.444, 7.546], [-4.076, 1.444, 7.546], [-0.001, 1.444, 7.546], [-14.266, 2.885, 7.472], [-10.191, 2.885, 7.472], [-6.116, 2.885, 7.472], [-2.04, 2.885, 7.472], [-18.342, 2.885, 7.472], [-16.302, 4.322, 7.543], [-12.226, 4.322, 7.543], [-8.151, 4.322, 7.543], [-4.076, 4.322, 7.543], [-0.001, 4.322, 7.543], [-14.264, 4.322, 9.581], [-10.188, 4.322, 9.581], [-6.113, 4.322, 9.581], [-2.038, 4.322, 9.581], [-18.339, 4.322, 9.581], [-16.301, 0.0, 9.581], [-12.226, 0.0, 9.581], [-8.151, 0.0, 9.581], [-4.075, 0.0, 9.581], [0.0, 0.0, 9.581], [-14.264, 1.441, 9.581], [-10.188, 1.441, 9.581], [-6.113, 1.441, 9.581], [-2.038, 1.441, 9.581], [-18.339, 1.441, 9.581], [-16.304, 1.431, 11.61], [-12.214, 1.449, 11.608], [-8.154, 1.453, 11.624], [-4.085, 1.445, 11.606], [-20.374, 1.428, 11.614], [-14.264, 2.876, 11.675], [-10.188, 2.896, 11.692], [-6.112, 2.892, 11.688], [-2.037, 2.872, 11.676], [-18.339, 2.86, 11.691], [-16.314, 4.307, 11.61], [-12.224, 4.321, 11.605], [-8.152, 4.334, 11.619], [-4.074, 4.317, 11.601], [-20.365, 4.307, 11.613], [-14.251, 4.368, 13.653], [-10.189, 4.419, 13.665], [-6.114, 4.412, 13.652], [-2.052, 4.356, 13.661], [-18.336, 4.322, 13.741], [-16.293, 5.741, 13.54], [-12.237, 5.77, 13.533], [-8.147, 5.784, 13.553], [-4.068, 5.762, 13.529], [-0.009, 5.737, 13.545], [-14.275, 1.368, 13.643], [-10.207, 1.426, 13.73], [-6.091, 1.417, 13.712], [-2.031, 1.357, 13.642], [-18.339, 1.331, 13.661], [-15.693, 4.951, 16.689], [-33.536, 3.506, 16.553], [-20.802, 4.953, 16.704], [-18.255, 3.553, 16.438], [-15.704, 7.837, 16.595], [-33.538, 6.39, 16.669], [-25.9, 4.918, 16.604], [-23.35, 3.513, 16.538], [-20.806, 7.84, 16.61], [-18.249, 6.432, 16.572], [-30.972, 4.908, 16.572], [-28.444, 3.484, 16.614], [-25.9, 7.798, 16.482], [-23.332, 6.393, 16.647], [-30.978, 7.786, 16.457], [-28.435, 6.374, 16.728], [-16.584, 6.399, 18.932], [-34.394, 4.931, 18.951], [-21.67, 6.399, 18.956], [-19.096, 4.95, 18.917], [-16.604, 3.497, 18.912], [-34.416, 7.836, 18.93], [-26.738, 6.38, 18.938], [-24.217, 4.934, 18.924], [-21.695, 3.497, 18.935], [-19.12, 7.853, 18.897], [-31.836, 6.375, 18.91], [-29.324, 4.919, 18.945], [-26.766, 3.479, 18.912], [-24.236, 7.838, 18.901], [-31.861, 3.475, 18.886], [-29.342, 7.827, 18.931], [-17.452, 7.824, 21.225], [-14.904, 6.383, 21.225], [-22.546, 7.824, 21.225], [-19.999, 6.383, 21.225], [-17.452, 4.942, 21.225], [-14.904, 3.501, 21.225], [-27.64, 7.824, 21.225], [-25.093, 6.383, 21.225], [-22.546, 4.942, 21.225], [-19.999, 3.501, 21.225], [-32.734, 7.824, 21.225], [-30.187, 6.383, 21.225], [-27.64, 4.942, 21.225], [-25.093, 3.501, 21.225], [-32.734, 4.942, 21.225], [-30.187, 3.501, 21.225], [-15.753, 4.942, 23.578], [-33.583, 3.501, 23.578], [-20.848, 4.942, 23.578], [-18.3, 3.501, 23.578], [-15.753, 7.824, 23.578], [-33.583, 6.383, 23.578], [-25.942, 4.942, 23.578], [-23.395, 3.501, 23.578], [-20.848, 7.824, 23.578], [-18.3, 6.383, 23.578], [-31.036, 4.942, 23.578], [-28.489, 3.501, 23.578], [-25.942, 7.824, 23.578], [-23.395, 6.383, 23.578], [-31.036, 7.824, 23.578], [-28.489, 6.383, 23.578]]}, "run_times": ["search of a film's placings with PET-MAD (139 atoms): 49 s on 16 vCPUs (Intel Xeon).", "r²SCAN+rVV10 relaxation of a slab, 5 runs (64 to 139 atoms): 45 to 485 s each on 16 vCPUs (AMD EPYC).", "r²SCAN+rVV10 levels of a slab (139 atoms): 201 s on 16 vCPUs (AMD EPYC)."]}